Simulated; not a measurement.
{"formula": "Ag2CuAl", "space_group": "P4mm", "property": "optical response and colour of a metal", "method": {"name": "r²SCAN", "program": "dft", "known_error": "In our tests on 21 metals, its reflectance near 633 nm missed the measured one by 4 percentage points in the median, but by 19 to 28 in copper, TiN and AuAl₂, and in an earlier test by 38 in VN."}, "notes": ["The spectrum is that of independent particles, without local fields or spin–orbit coupling. The free electrons' damping isn't calculated, but taken as 0.1 eV. The transitions between bands are smeared by 0.1 eV, and their lifetimes, which would smooth peaks and dips, are left out.", "A reflectance is a flat surface's at normal incidence, and the colour is that of its mirror reflection in daylight. They and ε are means over polarisations. The film is free-standing and has that mean ε, and the sunlight is AM1.5G. The sphere is far smaller than the wavelength, and a value for a range is a mean over photon energy.", "r²SCAN puts the filled d bands of Ag and Cu too high, so any transitions from them begin too low, in a true metal by some tenths of an eV.", "The lowest plasmon is taken as the first energy at which ε₁ rises through zero with an ε₂ under 2, or under 5 if that zero is sharp. The strongest peak of energy loss can lie far higher. Over 8 eV ε₁ often grazes zero, so the plasmon can be many eV wide, and another zero could have counted. Its energy hasn't been tested against measurement."], "structure": {"cell": {"a": 2.992, "c": 6.763}, "sites": [["Ag", "1a", 0, 0, 0], ["Ag", "1b", 0.5, 0.5, 0.2943], ["Cu", "1a", 0, 0, 0.5421], ["Al", "1b", 0.5, 0.5, 0.7403]], "relaxed_in": "r²SCAN", "starting_structure": "a calculated one from the Alexandria database"}, "values": {"unscreened_plasma_energy_of_free_electrons_eV": 7.57, "least_unscreened_plasma_energy_over_polarisations_eV": 7.06, "polarisation_of_plasmon_and_onset": "none, as they are those of the mean ε", "lowest_plasmon_eV": 10.41, "interband_onset_eV": null, "reflectance_percent": {"450 nm": 66, "550 nm": 65, "633 nm": 73, "650 nm": 74}, "permittivity_at_633_nm": {"ε1": -14, "ε2": 13}, "interband_ε2": {"0.5 eV": 24, "0.75 eV": 44, "1 eV": 27, "1.25 eV": 28, "1.5 eV": 22, "2 eV": 12, "3 eV": 7.4, "5 eV": 3.8}, "plasmonic_quality_−ε1/ε2_at_633_nm": 1.1, "colour_CIELAB": {"L*": 85, "a*": 2, "b*": 1, "C*": 2}, "sunlight_absorbed_by_an_opaque_piece_percent": 25, "daylight_through_a_10_nm_film_percent": 27, "width_of_hyperbolic_range_eV": 0.0, "absorption_of_a_small_sphere_in_water_um2_per_um3": {"400 to 700 nm": 18, "700 to 1350 nm": 3.0}, "mean_interband_ε2_from_800_to_2500_nm": 30}, "ground_state": {"method": "r²SCAN", "program": "dft", "energy_above_hull_meV_per_atom": 69, "magnetic_order": "none"}, "notes_on_the_results": {"notes": ["The free electrons' plasma energy is 7.57 eV (7.8 across c and 7.1 along c). With the transitions between bands, the lowest plasmon lies at 10.41 eV, where the mean ε₁ rises through zero and ε₂, with the free electrons' part, is 1.8.", "Up to 8 eV, the mean ε₂ of the transitions between bands has a local peak of 45 at 0.7 eV. It is already over 1 at 0.3 eV, the lowest energy that is looked at, so no onset is given. A clear window, in which it stays under 1 just above the plasmon, is looked for only where the plasmon lies under 5 eV.", "The absorption of a small sphere of it in water has no strong, clear peak between 0.5 and 5 eV, but rises to 122 μm² per μm³ by 5 eV. The sphere's plasmon needs ε₁ near −3.5 and a small ε₂."]}, "run_times": {"this_property": ["r²SCAN single point with independent-particle optics (4 atoms, 968 k-points, 484-point k-mesh for the optics, 51 bands, k·p interpolation between the k-points): 20 s on 4 vCPUs (AMD EPYC)."]}}